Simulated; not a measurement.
{"formula": "K2CuNbS4", "space_group": "Fddd", "property": "an insulator's band gap by Slater's half-occupation idea, a semilocal stand-in for GW", "method": {"name": "the DFT-1/2 method, starting from the crystal as relaxed in r²SCAN+rVV10", "program": "VASP 6.6.1; Quantum ESPRESSO 7.5 for the free atoms' tabulated potentials", "run_in": "PBEsol-1/2", "in_general": "Ferreira, Marques and Teles's method (2008) adds to PBEsol the change in an atom's potential on losing half an electron, cut off to give the widest gap. It is self-consistent, without spin–orbit coupling. Against Tran and Blaha's measured gaps (2017), ours average 0.3 eV too wide for 32 semiconductors (at worst 1.0), and too narrow for five wide-gap oxides (0.5), seven wide-gap halides (1.0), and copper(I) oxide and halides (0.9). Quantum ESPRESSO's atomic code gives that change in the potential, and VASP the levels. Our own scripts trim the change, add it to the PAW data, choose the shells and radii, and find the band edges.", "caveats": ["The compounds of copper(I) that we compared with measurement have much Cu d at the top too. On average the gaps of three halides and an oxide came out 0.9 eV too narrow, and those of six chalcopyrites with S, Se or Te 0.3 eV.", "Its base functional and its rule for d shells were kept here partly because the alternatives overshot measured gaps further, and this crystal may have been among those compared."]}, "values": {"band_gap_in_PBEsol-1/2_in_eV": 2.78, "excess_of_the_least_direct_gap_over_the_band_gap_in_PBEsol-1/2_in_eV": 0.05}, "structure": {"origin_choice": 2, "cell": {"a": 5.525, "b": 12.969, "c": 22.868}, "sites": [["K", "16g", 0.125, 0.125, 0.446], ["Cu", "8a", 0.125, 0.125, 0.125], ["Nb", "8b", 0.125, 0.125, 0.625], ["S", "32h", 0.1196, 0.2732, 0.9313]], "relaxed_in": "r²SCAN+rVV10", "starting_structure": "a measured one from the Crystallography Open Database"}, "notes_on_the_results": {"notes": ["Band gap in PBEsol-1/2, by VASP, on the structure that r²SCAN+rVV10 gave: 2.78 eV, indirect, from a point near k = (0.47, 0.02, 0.17) to Γ. The least direct gap is 2.82 eV, at a point near k = (0.47, 0.02, 0.17). Here k is in the reciprocal axes of the conventional cell.", "In plain PBEsol, the valence top's projection on the atoms' orbitals is 54% S p and 43% Cu d. Half an electron was taken from each of S 3p and Cu 3d.", "The radii were scanned on a coarser k-mesh, where plain PBEsol gives a gap of 1.95 eV. With S 3p's potential cut off at 1.49, 1.74 and 2.04 Å, the gap is 2.71, 2.78 and 2.71 eV, against 2.30 without it, so 1.74 Å was taken. With Cu 3d's potential cut off at 1.65, 1.93 and 2.25 Å, the gap is 2.72, 2.78 and 2.71 eV, against 2.21 without it, so 1.91 Å was taken, at the peak of a curve through those.", "With the correction, the projection is 55% S p and 42% Cu d at the valence top, and 68% Nb d and 20% S p at the conduction bottom. The compounds of copper(I) that we compared with measurement have much Cu d at the top too. On average the gaps of three halides and an oxide came out 0.9 eV too narrow, and those of six chalcopyrites with S, Se or Te 0.3 eV.", "Band gap in r²SCAN+rVV10 itself, by our DFT code in the ground state: 2.20 eV, indirect, from a point near k = (0.47, 0, 0) to a point near k = (0, 0, 0.72)."]}, "run_times": {"this_calculation": ["VASP, PBEsol-1/2 ground state and band-edge search, with the coarser runs that choose the correction (16 atoms, 20 k-points): 11 min on 16 vCPUs (AMD EPYC)."]}}